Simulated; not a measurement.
{"formula": "La3O2F5", "space_group": "Pnma", "property": "refractive index and optical absorption", "method": {"name": "r²SCAN by independent particles, moved to HSE06's gap, without excitons, local fields, phonons or spin–orbit coupling", "program": "dft", "known_error": "In our tests on 54 crystals with direct gaps over 1.2 eV, it missed the refractive index measured below the gap by 3% on average, while Abbe numbers were about a quarter too high, and absorption near the edge was often only half the measured."}, "notes": ["r²SCAN misplaces the f levels of La, so the transitions from or to them are unreliable.", "The onsets share the error of HSE06's gap. In our tests on 19 crystals other than halides to which it gave over 6 eV, HSE06 missed the measured gap, mostly an edge of absorption, by 0.65 eV on average, and was usually too narrow.", "The remaining notes are on the crystal's structure and ground state.", "The gap of a halide in r²SCAN is typically 25 to 35% too narrow, by our tests."], "values": {"refractive_index_at_long_wavelengths": 1.72, "electronic_permittivity": 2.96, "refractive_index_at_589_nm": 1.74, "refractive_index_at_589_nm_by_polarisation": {"along a": 1.75, "along b": 1.73, "along c": 1.73}, "birefringence_at_long_wavelengths": 0.021, "birefringence_at_589_nm": 0.023, "abbe_number": 61, "onset_of_direct_absorption_at_1_per_μm_eV": 7.05, "onset_above_band_gap_eV": 0.03, "onset_of_direct_absorption_at_10_per_μm_eV": 7.27, "direct_absorption_at_589_nm_per_μm": 0, "efficiency_of_an_ideal_solar_cell_0.5_μm_thick_by_direct_absorption_percent": 0.0}, "structure": {"cell": {"a": 5.9, "b": 17.924, "c": 5.836}, "sites": [["La", "4c", 0.2454, 0.25, 0.0372], ["La", "8d", 0.2081, 0.5951, 0.9685], ["O", "8d", 0.0128, 0.1664, 0.2843], ["F", "4c", 0.3431, 0.25, 0.6196], ["F", "8d", 0.0619, 0.0086, 0.2384], ["F", "8d", 0.1495, 0.1279, 0.8373]], "relaxed_in": "r²SCAN", "starting_structure": "a guess, made by putting other elements into another crystal's structure, and relaxing or resizing it with learned potentials"}, "ground_state": {"method": "r²SCAN", "program": "dft", "energy_above_hull_meV_per_atom": 18, "magnetic_order": "none"}, "notes_on_the_results": {"notes": ["Every transition is moved up by 1.41 eV, which makes the least direct gap 7.02 eV, as in HSE06. That is also its band gap.", "The transition across r²SCAN's least direct gap, at Γ, is forbidden or nearly so: its Kane energy 2|p|²/m is under 0.01 eV. The first transition at that point whose mean Kane energy is 1 eV or more lies 0.51 eV higher.", "Some polarisation reaches 1 per μm at 7.03 eV, and at 7.14 eV all of them do, a spread of 0.11 eV. By axis, it is first reached at 7.03 eV along a, 7.07 eV along b and 7.14 eV along c.", "Up to 14 eV, the mean ε₂, smoothed by 0.1 eV, has peaks of 2.3 at 7.9 eV and 5.1 at 12.0 eV."]}, "run_times": {"this_property": ["HSE06 single point with band energies (40 atoms, 12 k-points, bands at 8 k-points): 67 s on 16 vCPUs (Intel Xeon).", "r²SCAN single point with independent-particle optics (40 atoms, 32 k-points, 16-point k-mesh for the optics, 441 bands, k·p interpolation between the k-points): 4.6 min on 4 vCPUs (AMD EPYC).", "r²SCAN single point with independent-particle optics (40 atoms, 32 k-points, 1 k-point for the optics, 230 empty bands): 39 s on 16 vCPUs (AMD EPYC).", "Together these used 47 vCPU-minutes."]}}